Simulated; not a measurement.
{"formula": "K2SrNp2O7", "space_group": "I4/mmm", "property": "magnetic ground state among collinear orders", "method": {"name": "r²SCAN+U (U = 1 eV on Np)", "program": "dft", "known_error": "Our tests don't give its error for the magnetic order of a compound of Np or Pu, and it can choose the wrong order, or give one to a crystal that really has none."}, "notes": ["The moments are spins alone, and a site's is that within a sphere whose radius is about 0.4 of its atom's shortest bond.", "A label such as O2 counts that element's sites, in the structure's order.", "The values with spin–orbit coupling rest on a further run, with no atom moved and the spins started along c. All the others leave it out. A small change in an actinide's spin doesn't show that the coupling matters little.", "The moments on neptunium are the spins alone, without the orbital moment, which opposes the spin and is usually as large or larger. The real moments on neptunium, and their order, may be quite different, or they may vanish.", "With spin–orbit coupling a gap in r²SCAN+U is usually too narrow, so it needn't be nearer the real one than the gap without."], "caution": "Some of these results are doubtful; see the notes after them.", "values": {"magnetic_order": "antiferromagnetic", "kind_of_order_is_decided_in_this_method": true, "net_moment_μB_per_formula_unit": 0.0, "site_moments_μB": {"Np": [1.73, -1.73], "O2": [0.1, -0.1]}, "with_spin_orbit": {"sizes_of_spin_moments_μB": {"Np": 1.63}}, "without_it_on_the_same_k_points": {"sizes_of_spin_moments_μB": {"Np": 1.73}}, "list_of_orders": [{"order": "spins opposed in all of the Np–Np pairs at 4.23 Å, none at 4.34 Å and none at 7.29 Å", "energy_meV_per_magnetic_atom": -13.1}, {"order": "the ground state's order (spins opposed in all of the Np–Np pairs at 4.23 Å, none at 4.34 Å and all at 7.29 Å)", "energy_meV_per_magnetic_atom": -12.9}, {"order": "spins opposed in all of the Np–Np pairs at 4.23 Å, half at 4.34 Å and none at 7.29 Å", "energy_meV_per_magnetic_atom": -9.6}, {"order": "spins opposed in all of the Np–Np pairs at 4.23 Å, half at 4.34 Å and all at 7.29 Å", "energy_meV_per_magnetic_atom": -9.6}, {"order": "spins opposed in all of the Np–Np pairs at 4.23 Å, all at 4.34 Å and half at 7.29 Å", "energy_meV_per_magnetic_atom": -6.4}, {"order": "parallel spins", "energy_meV_per_magnetic_atom": 0}]}, "structure": {"cell": {"a": 4.344, "c": 21.713}, "sites": [["K", "4e", 0, 0, 0.1906], ["Sr", "2a", 0, 0, 0], ["Np", "4e", 0, 0, 0.4025], ["O", "2b", 0, 0, 0.5], ["O", "4e", 0, 0, 0.3122], ["O", "8g", 0, 0.5, 0.0854]], "relaxed_in": "r²SCAN+U (U = 1 eV on Np)", "starting_structure": "a calculated one from the Alexandria database"}, "ground_state": {"method": "r²SCAN+U", "program": "dft", "energy_above_hull_meV_per_atom": 48}, "notes_on_the_results": {"notes": ["By their coarse meshes of k-points, the list's energies can be several meV off.", "Spins are opposed in all of the Np–Np pairs at 4.23 Å and in none at 4.34 Å. The spins form alternating (001) layers, 4.2 to 6.6 Å apart. The pairs that O bridges at over 140° are Np–O–Np at 4.23 Å (180°), all opposed; and Np–O–Np at 4.34 Å (166°), all parallel.", "This is the lowest state found from 13 collinear starts. The list's distances and energies, per Np, are from rougher runs with fewer k-points, on the structure relaxed from parallel spins. With the two compared states relaxed and with the full k-points, this state lies 12.9 meV per Np below parallel spins. The order that is lowest in the list has no final run to set against this one, so the pattern of the opposed spins is in doubt. The list leaves out further states, from −9.6 up.", "An order of the f orbitals strains the crystal by up to 0.3% and shifts atoms by up to 0.06 Å, which is averaged out in the structure that is given.", "The electrons with a U may settle in several states, and this is the lowest that a search found in this cell. The orbitals with a U have less symmetry than the starting structure, and the atoms were free to follow. A run that starts from free atoms' orbitals, with high parallel spins, ends instead in another insulating state. That lies 19 meV per atom above the lowest state that a search of the orbitals finds, with both on a starting guess that a learned potential had relaxed and DFT hadn't."]}}